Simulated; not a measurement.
{"formula": "Ca2SnO4", "space_group": "Imma", "property": "quasiparticle band gap", "method": {"name": "G₀W₀ from r²SCAN, without phonons or spin–orbit coupling, but for the values that name the coupling", "program": "dft", "known_error": "In our tests on 25 oxides such as SnO₂, CaO and LaAlO₃, G₀W₀ from r²SCAN missed 12 measured band gaps by 0.4 eV on average, either way, and lay 0.3 above 13 edges of absorption."}, "notes": ["For the gap with spin–orbit coupling, each band edge is moved as the coupling moves it in r²SCAN.", "Excitons absorb light below this gap: by some tens of meV in a covalent semiconductor, by up to several tenths of an eV in an oxide, and by 1 to 4 eV where molecular ions or separate groups, such as NO₂⁻ or VO₄³⁻, hold them.", "The DFT code gives the quasiparticle levels, and our own scripts extrapolate them in plane waves and k-points and interpolate them onto a denser mesh of k-points.", "Coordinates of k are in the reciprocal axes of the conventional cell."], "structure": {"cell": {"a": 6.474, "b": 6.645, "c": 9.523}, "sites": [["Ca", "4a", 0, 0, 0], ["Ca", "4e", 0, 0.25, 0.6114], ["Sn", "4c", 0.25, 0.25, 0.25], ["O", "8h", 0, 0.0373, 0.2486], ["O", "8i", 0.24, 0.25, 0.0364]], "relaxed_in": "r²SCAN", "starting_structure": "a guess, made by putting other elements into another crystal's structure, and relaxing or resizing it with learned potentials"}, "values": {"band_gap_eV": 4.41, "gap_type": "indirect", "valence_top_at": "zone-boundary point k = (0, 0, 1)", "conduction_bottom_at": "Γ", "least_direct_gap_eV": 4.87, "least_direct_gap_at": "Γ", "numerical_error_eV": 0.09, "quasiparticle_weight_at_valence_top": 0.77, "quasiparticle_weight_at_conduction_bottom": 0.84, "gap_between_the_same_states_in_r²SCAN_eV": 2.7, "gap_between_the_same_states_with_bare_exchange_eV": 11.7, "band_gap_with_spin_orbit_eV": 4.41, "least_direct_gap_with_spin_orbit_eV": 4.86}, "measured": ["Measured on Ca2SnO4 (Pbam): band gap 5.05 eV."], "ground_state": {"method": "r²SCAN", "program": "dft", "energy_above_hull_meV_per_atom": 77, "band_gap_eV": 2.7, "band_gap_with_spin_orbit_eV": 2.7, "magnetic_order": "none"}, "notes_on_the_results": {"notes": ["On 32 k-points, with the screening and the empty bands cut off at 100 eV, G₀W₀'s gap is an unconverged 3.89 eV. Extrapolating the mesh, from 16 and 32 points, changes that by −0.01 eV. Extrapolating the basis, by runs with harder PAW files and cutoffs of up to 260 eV on a coarser mesh, and by a remainder that is fitted to higher cutoffs in small cells, changes it by +0.52 eV. The numerical error is about ±0.09 eV, mostly from the basis.", "Spin–orbit coupling changes r²SCAN's gap by under 0.02 eV.", "The remaining notes are on the crystal's structure and ground state.", "The crystal lies 77 meV per atom above another structure of this formula, a measured one (COD 1529022) in space group Pbam."]}, "run_times": {"this_property": ["G₀W₀@r²SCAN quasiparticle energies with their ground state, 4 runs (14 atoms): from 18 s (4 k-points, 523 bands, 100 eV screening cutoff) to 60 s (4 k-points, 1,052 bands, 165 eV screening cutoff) on 4 vCPUs (Intel Xeon), summing to 2.5 min.", "G₀W₀@r²SCAN quasiparticle energies with their ground state, 2 runs (14 atoms): 9 s (32 k-points, 523 bands, 100 eV screening cutoff) and 16 s (4 k-points, 2,016 bands, 260 eV screening cutoff) on 16 vCPUs (AMD EPYC).", "r²SCAN single point with band energies (14 atoms, 48 k-points, bands at 6 k-points): 11 s on 4 vCPUs (Intel Xeon).", "r²SCAN+SOC single point with band energies (14 atoms, 48 k-points, with a search for the band edges over many further k-points): 9 s on 16 vCPUs (AMD EPYC).", "Together these used 20 vCPU-minutes."]}}